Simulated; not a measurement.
{"formula": "PbHfO3", "space_group": "Pbam", "property": "the electronic and static permittivities, Born charges and optical vibrations at Γ", "method": {"name": "the dielectric response, starting from the crystal as relaxed in B3LYP", "program": "our DFT code", "run_in": "B3LYP", "by_quantity": ["birefringence: B3LYP, of the electrons alone, at long wavelengths; in size", "refractive index: B3LYP, of the electrons alone, at long wavelengths"], "in_general": "Perturbation theory gives the electronic permittivity and, except in most magnets, the Born charges. Where it can't take the ground state's functional, another stands in. Harmonic vibrations give the ions' part. Against measurements, r²SCAN's electronic permittivity was typically 5% off (HSE06's 2%), at worst 31% high or 66% low, and the top frequency 3%. Across 120 crystals, r²SCAN's static permittivity was typically 4% off below 20, and 21% above. Our DFT code gives the electrons' response and force constants. A repeat uses VASP. Our own scripts take slopes where runs give only forces or Berry phases, impose symmetry and sum rules, find the modes, and apply Gonze and Lee's formulas.", "caveats": ["Our DFT code calculated the response to a field and the vibrations at Γ by perturbation theory in B3LYP, for the relaxed crystal. The force constants come from a coarser k-mesh than usual, and are corrected by the change that r²SCAN shows between the two. The field's k-mesh was a little too coarse. So the response is corrected by two thirds of the change that r²SCAN shows from that mesh to a converged one, since HSE06's electronic permittivity changed by about that share in our tests."]}, "values": {"electronic_permittivity": 5.09, "static_permittivity": 111.5, "refractive_index": 2.256, "birefringence": 0.042, "lowest_optical_vibration_at_Γ_in_cm⁻¹": 25, "highest_vibration_at_Γ_without_the_longitudinal_shift_in_cm⁻¹": 785, "highest_vibration_at_Γ_with_the_longitudinal_shift_in_cm⁻¹": 785}, "structure": {"cell": {"a": 5.951, "b": 11.834, "c": 8.274}, "sites": [["Pb", "4g", 0.1978, 0.1331, 0], ["Pb", "4h", 0.1912, 0.1269, 0.5], ["Hf", "8i", 0.2394, 0.3773, 0.2504], ["O", "4e", 0, 0, 0.2907], ["O", "4f", 0, 0.5, 0.2669], ["O", "4g", 0.2062, 0.8984, 0], ["O", "4h", 0.2276, 0.8477, 0.5], ["O", "8i", 0.0285, 0.2402, 0.224]], "relaxed_in": "B3LYP", "starting_structure": "a measured one from the Crystallography Open Database"}, "notes_on_the_results": {"notes": ["Our DFT code calculated the response to a field and the vibrations at Γ by perturbation theory in B3LYP, for the relaxed crystal. The force constants come from a coarser k-mesh than usual, and are corrected by the change that r²SCAN shows between the two. The field's k-mesh was a little too coarse. So the response is corrected by two thirds of the change that r²SCAN shows from that mesh to a converged one, since HSE06's electronic permittivity changed by about that share in our tests. Uncorrected, its mean is 4.94.", "Electronic permittivity ε∞, with the ions held: 4.98 along a, 5.17 along b and 5.12 along c, with a mean of 5.09. Well below the gap and above the vibrations, the mean gives a refractive index of 2.256, and the birefringence is 0.042.", "Born charges in e, as means over directions, with their range over an element's sites: Pb +3.35 to +3.46, Hf +5.54, O −3.05 to −2.96.", "Static permittivity, with the ions free and the cell held: 42.5 along a, 164 along b and 128 along c, with a mean of 112. Of the 106 that the ions add to the mean, 33.3 comes from the vibration at 50 cm⁻¹ (kinetic energy 47% Pb, 31% O and 22% Hf), 28.6 from that at 37 cm⁻¹ (77% Pb and 15% O) and 11.0 from that at 49 cm⁻¹ (74% Pb, 14% Hf and 11% O). The lowest vibration that adds 0.1 or more is at 35 cm⁻¹ (75% Pb and 24% O), and adds 0.97. The polar vibrations' mean frequency, weighted by what each adds and taken over inverse squares, is 51 cm⁻¹.", "Optical vibrations at Γ, without the longitudinal shift, run from 25 to 785 cm⁻¹, and number 117. The lowest one's kinetic energy is 85% Pb, and the highest one's 100% O. With the field that a long polar wave brings, the polar vibrations reach 763 cm⁻¹ at most, so the highest frequency is still the 785 of one that isn't polar."]}, "run_times": {"this_calculation": ["Our DFT code, B3LYP DFPT Γ-point phonons with their ground state (40 atoms, 8 k-points): 67 min on 32 vCPUs (AMD EPYC).", "Our DFT code, r²SCAN DFPT Γ-point phonons with their ground state, 2 runs (40 atoms): 22 min (16 k-points) and 25 min (8 k-points) on 16 vCPUs.", "Our DFT code, B3LYP single point (40 atoms, 4 k-points): 81 s on 16 vCPUs (AMD EPYC).", "Our DFT code, B3LYP DFPT permittivity and Born charges with their ground state (40 atoms, 4 k-points): 9.3 min on 16 vCPUs (AMD EPYC).", "Our DFT code, r²SCAN DFPT permittivity and Born charges with their ground state, 2 runs (40 atoms): 1.9 min (4 k-points) and 14 min (16 k-points, 256-point k-mesh for the field's response in a reduced basis) on 16 vCPUs (AMD EPYC).", "Together these used 55 vCPU-hours."]}}